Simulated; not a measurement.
{"material": "amorphous SiO₂/largely crystalline HfO₂ with an oxide layer of Yb", "family": "dipole layers between amorphous silica and largely crystalline hafnia", "design": {"dopant": "Yb", "codopant": null, "share": 50}, "added_cations_1e14_per_cm2": {"Yb": 7.26}, "method": "Learned potentials made this structure. NEP89 quenched the two films, and PET-MAD relaxed them, and then, with every mass set to 25 u, melted the middle of the stack at 5000 K, held it at 3200 K for 4.5 ps, cooled it to 1400 K in 9 ps and then to 100 K, and relaxed it. r²SCAN in VASP at 420 eV (PAW, Γ point, dipole correction) then relaxed it for up to 12 steps, towards 0.12 eV/Å. Atoms tagged 0 stayed where the potentials put them, and those tagged 2 moved as one body. A threshold shift is the vacuum step of a blank, which is the same stack with a layer of HfO₂, less this stack's. The learned potential is poor for open 4f shells, so it melted Lu in place of Yb, and only the DFT relaxation tells the two apart. There Yb is trivalent, with its 4f electrons held in the core, so their levels are left out of the gap. Our DFT code has no PAW file of Eu, Gd or Yb with 4f in the core, so VASP calculated these cells. The undoped ones are our DFT code's.", "check_against_measurements": "This method missed its check: for six elements, differences between mean shifts were 0.32 V off, where 0.25 was allowed and predicting no change gives 0.44. That supports a large change's direction, and not its size. The other quantities are unchecked. No measured shift was compared for Yb.", "limits": "There is no silicon channel, gate metal or fixed charge, and the layer was put at the interface by hand. The potentials have no explicit long-range electrostatics. PET-MAD's energies favour large dipoles more than r²SCAN's do, so it probably exaggerates differences between layers. The slab's free faces can set its gap. The melt's height is fixed by an assumed volume for each oxide, which the added thickness mostly repeats.", "note": "This is one small glass. Its step scatters from glass to glass by 0.6 to 1.2 V, depending on the layer, so only the mean of many is a prediction. A state's shares are of its weight inside VASP's PAW spheres, and another division would give other shares.", "zero_of_the_shifts": "The blank only adds HfO₂ to HfO₂, which should shift nothing, yet its vacuum step lies 0.26 ± 0.05 V from that of the stack with no layer, for an unknown cause. So the zero of these shifts is unsure by about that much, and those from the blank were mostly more negative than the measured ones.", "threshold_shift_of_all_cells_V": {"mean": -0.272, "standard_error": 0.088, "cells": 127, "mean_from_the_stack_with_no_layer": -0.004}, "r2SCAN": {"vacuum_step_hafnia_less_silica_eV": -0.781, "slab_gap_eV": 4.502, "highest_filled_state_shares": {"Si": 0.0, "O": 0.94, "Hf": 0.06, "Yb": 0.01}, "lowest_empty_state_shares": {"Si": 0.0, "O": 0.14, "Hf": 0.85, "Yb": 0.0}, "threshold_shift_V": -0.46, "largest_force_left_eV_per_angstrom": 0.231, "dopants": {"Yb": {"effective_coordination_number": 5.16, "oxygen_bond_angstrom": 2.205, "share_of_its_oxygens_on_Si": 0.55, "share_of_its_oxygens_on_Hf": 0.52}}, "Si_O_Si_bridges": 40, "oxygens_on_one_Si": 16, "O_O_bonds": 0}, "structure_from_the_learned_potentials": {"cell_angstrom": [10.5, 10.5, 29.0], "elements": "Si Si O O O O Si Si O Si Si Si O O Si O O O O O Si Si Si O Si Si O O Si Si O Si O O O O O Si Si O O O O O O O O O O O Si O Si O O O Si O O O Si O O O O O O O O Si Si O O O O O Hf Hf Hf O O O Hf O O O O O Hf O Hf O Hf O O O O Hf O O Hf O Hf Hf Hf O O Hf Hf O Hf O O O O O Hf O O O O O Hf Hf Hf O Hf O Hf O O O O O O Hf O O O O O Hf O Hf O O Yb O Yb Yb O O O Yb Yb O Yb O O O Yb O Yb O", "tags": "11101110100010000010101010011111000100001110011001001010010111100110010111211111121212222121212112221222111211222212111221212112221111222222112111111111111111111111", "positions_angstrom": [[0.119, 0.02, 11.207], [8.222, 0.981, 9.188], [2.219, 5.763, 9.523], [2.651, 1.291, 7.175], [10.193, 8.98, 11.71], [5.477, 7.533, 12.232], [9.426, 8.554, 13.065], [8.625, 1.405, 6.065], [7.938, 7.862, 12.755], [2.862, 2.906, 7.105], [1.826, 6.92, 8.458], [10.411, 3.842, 6.016], [10.3, 7.522, 13.938], [6.499, 3.457, 7.338], [7.624, 4.631, 7.383], [4.256, 3.054, 6.184], [7.015, 5.874, 6.559], [8.949, 10.359, 5.643], [7.171, 5.847, 11.19], [7.37, 8.236, 5.517], [5.984, 3.721, 16.08], [3.783, 0.12, 7.212], [3.518, 4.791, 9.577], [3.461, 9.398, 6.181], [6.953, 7.379, 11.547], [7.291, 8.768, 8.723], [8.755, 1.414, 7.708], [1.315, 6.229, 15.705], [8.641, 3.516, 14.471], [6.565, 4.92, 10.011], [7.33, 4.242, 15.305], [4.665, 6.594, 13.356], [2.096, 7.242, 5.312], [6.136, 8.044, 7.833], [7.091, 1.838, 5.579], [5.267, 7.149, 14.756], [9.135, 4.276, 6.928], [0.604, 6.722, 5.799], [6.324, 7.329, 6.37], [3.176, 3.6, 8.564], [9.524, 2.477, 15.442], [8.091, 2.752, 13.204], [7.544, 2.144, 9.998], [7.843, 4.937, 8.946], [9.776, 2.42, 5.433], [7.312, 8.17, 10.21], [1.763, 8.289, 9.336], [1.421, 3.504, 6.598], [3.222, 7.095, 7.635], [6.002, 3.716, 10.988], [3.409, 7.758, 6.157], [8.639, 8.682, 7.764], [3.121, 3.196, 15.147], [4.869, 7.239, 5.648], [3.439, 9.599, 11.286], [10.0, 7.893, 5.534], [8.78, 8.806, 6.116], [1.392, 0.122, 10.196], [7.026, 10.352, 8.971], [5.077, 5.366, 9.38], [4.685, 3.835, 11.997], [2.359, 3.943, 13.957], [3.41, 4.222, 11.095], [5.224, 0.85, 6.988], [3.758, 9.966, 8.673], [6.1, 10.488, 12.858], [4.986, 5.038, 13.027], [0.204, 5.249, 5.179], [0.657, 6.54, 7.416], [2.65, 9.597, 9.887], [5.748, 2.313, 6.466], [9.358, 0.423, 10.247], [6.419, 9.8, 16.236], [3.643, 9.542, 19.795], [7.938, 2.489, 23.816], [6.566, 7.624, 18.16], [7.476, 9.576, 18.064], [4.91, 4.428, 19.737], [7.648, 5.88, 18.147], [3.632, 1.654, 14.889], [6.176, 9.536, 20.014], [2.688, 5.994, 23.81], [10.329, 7.692, 19.742], [10.38, 2.492, 23.759], [8.935, 9.766, 14.04], [7.94, 5.988, 23.811], [2.681, 9.493, 23.813], [10.333, 7.744, 21.802], [9.084, 7.741, 23.389], [0.758, 7.85, 17.981], [6.498, 9.489, 22.288], [0.984, 2.459, 20.17], [9.085, 0.738, 23.391], [0.883, 5.969, 20.255], [7.611, 4.236, 21.999], [8.597, 0.841, 18.131], [6.493, 5.641, 20.013], [3.832, 0.74, 23.389], [5.084, 0.739, 21.804], [7.613, 0.736, 22.003], [2.042, 2.433, 18.365], [5.084, 7.738, 21.802], [3.832, 7.742, 23.386], [3.834, 4.241, 23.39], [10.01, 0.638, 19.691], [6.214, 2.544, 20.131], [3.47, 0.798, 17.772], [1.248, 5.994, 22.283], [4.862, 0.588, 16.293], [3.734, 2.708, 19.458], [6.498, 5.988, 22.288], [7.612, 7.74, 22.001], [5.084, 4.239, 21.806], [10.335, 0.74, 21.803], [0.942, 9.511, 20.148], [10.381, 5.993, 23.756], [10.346, 7.828, 16.145], [6.041, 0.801, 18.196], [3.931, 6.078, 19.484], [2.362, 7.744, 21.994], [2.363, 0.743, 21.997], [8.869, 8.94, 16.757], [6.497, 2.486, 22.289], [7.538, 2.43, 18.589], [1.245, 9.493, 22.284], [8.94, 2.459, 20.035], [4.758, 0.725, 19.713], [10.376, 9.493, 23.758], [1.248, 2.492, 22.286], [2.687, 2.493, 23.814], [0.822, 0.833, 18.15], [4.463, 4.084, 15.639], [3.072, 6.882, 13.476], [2.047, 3.07, 16.38], [5.123, 9.489, 23.756], [9.085, 4.237, 23.386], [5.129, 2.489, 23.762], [5.13, 5.993, 23.762], [7.933, 9.489, 23.821], [2.363, 4.242, 21.999], [3.822, 8.281, 17.548], [10.132, 4.28, 19.76], [10.334, 4.238, 21.8], [4.817, 7.894, 19.359], [9.788, 4.672, 14.259], [4.734, 2.322, 12.502], [6.864, 1.794, 11.922], [6.131, 4.243, 17.705], [0.0, 4.478, 16.416], [4.018, 0.306, 12.931], [1.289, 9.344, 15.723], [8.998, 6.13, 19.551], [6.141, 2.131, 16.087], [3.197, 7.926, 15.536], [2.105, 9.538, 18.219], [8.959, 9.274, 19.558], [1.203, 5.704, 13.695], [4.269, 9.676, 14.781], [9.144, 6.222, 16.77], [0.395, 0.775, 12.638], [10.424, 0.609, 14.694], [0.934, 4.151, 18.285], [6.491, 9.0, 14.321], [8.74, 4.009, 18.055]]}, "structure_after_r2SCAN": {"cell_angstrom": [10.5, 10.5, 29.0], "elements": "Si Si O O O O Si Si O Si Si Si O O Si O O O O O Si Si Si O Si Si O O Si Si O Si O O O O O Si Si O O O O O O O O O O O Si O Si O O O Si O O O Si O O O O O O O O Si Si O O O O O Hf Hf Hf O O O Hf O O O O O Hf O Hf O Hf O O O O Hf O O Hf O Hf Hf Hf O O Hf Hf O Hf O O O O O Hf O O O O O Hf Hf Hf O Hf O Hf O O O O O O Hf O O O O O Hf O Hf O O Yb O Yb Yb O O O Yb Yb O Yb O O O Yb O Yb O", "tags": "11101110100010000010101010011111000100001110011001001010010111100110010111211111121212222121212112221222111211222212111221212112221111222222112111111111111111111111", "positions_angstrom": [[0.149, 0.005, 11.188], [8.238, 0.987, 9.182], [2.228, 5.773, 9.52], [2.651, 1.291, 7.175], [10.237, 8.94, 11.586], [5.567, 7.449, 12.158], [9.529, 8.422, 12.941], [8.625, 1.405, 6.065], [8.052, 7.706, 12.655], [2.862, 2.906, 7.105], [1.826, 6.92, 8.458], [10.411, 3.842, 6.016], [10.447, 7.375, 13.75], [6.499, 3.457, 7.338], [7.624, 4.631, 7.383], [4.256, 3.054, 6.184], [7.015, 5.874, 6.559], [8.949, 10.359, 5.643], [7.211, 5.706, 11.184], [7.37, 8.236, 5.517], [6.147, 3.609, 15.912], [3.783, 0.12, 7.212], [3.521, 4.793, 9.574], [3.461, 9.398, 6.181], [7.034, 7.251, 11.474], [7.291, 8.768, 8.723], [8.755, 1.414, 7.708], [1.445, 6.046, 15.499], [8.767, 3.392, 14.282], [6.553, 4.83, 9.99], [7.477, 4.149, 15.12], [4.775, 6.469, 13.26], [2.096, 7.242, 5.312], [6.136, 8.044, 7.833], [7.091, 1.838, 5.579], [5.374, 7.012, 14.66], [9.135, 4.276, 6.928], [0.604, 6.722, 5.799], [6.324, 7.329, 6.37], [3.176, 3.6, 8.564], [9.619, 2.368, 15.292], [8.156, 2.632, 13.042], [7.562, 2.194, 9.917], [7.843, 4.937, 8.946], [9.776, 2.42, 5.433], [7.379, 8.081, 10.161], [1.728, 8.302, 9.294], [1.421, 3.504, 6.598], [3.222, 7.095, 7.635], [5.928, 3.61, 10.896], [3.409, 7.758, 6.157], [8.639, 8.682, 7.764], [3.284, 3.07, 14.982], [4.869, 7.239, 5.648], [3.409, 9.486, 11.254], [10.0, 7.893, 5.534], [8.78, 8.806, 6.116], [1.403, 0.139, 10.154], [7.026, 10.352, 8.971], [5.078, 5.364, 9.379], [4.638, 3.734, 11.956], [2.593, 3.807, 13.738], [3.372, 4.222, 11.086], [5.224, 0.85, 6.988], [3.758, 9.966, 8.673], [6.132, 10.408, 12.771], [5.1, 4.918, 12.949], [0.204, 5.249, 5.179], [0.657, 6.54, 7.416], [2.635, 9.582, 9.857], [5.748, 2.313, 6.466], [9.354, 0.453, 10.275], [6.622, 9.681, 16.041], [3.845, 9.388, 19.587], [8.124, 2.316, 23.56], [6.77, 7.485, 17.953], [7.67, 9.417, 17.844], [5.104, 4.277, 19.495], [7.813, 5.736, 17.942], [3.818, 1.529, 14.784], [6.37, 9.377, 19.791], [2.874, 5.82, 23.554], [10.514, 7.531, 19.507], [10.565, 2.319, 23.503], [9.006, 9.608, 13.924], [8.126, 5.814, 23.555], [2.867, 9.32, 23.558], [10.519, 7.571, 21.546], [9.27, 7.568, 23.133], [0.95, 7.693, 17.756], [6.683, 9.316, 22.033], [1.185, 2.25, 19.93], [9.271, 0.565, 23.135], [1.058, 5.802, 20.009], [7.796, 4.062, 21.743], [8.776, 0.679, 17.906], [6.688, 5.493, 19.801], [4.017, 0.567, 23.133], [5.27, 0.566, 21.548], [7.799, 0.563, 21.747], [2.21, 2.28, 18.146], [5.27, 7.565, 21.546], [4.018, 7.569, 23.13], [4.02, 4.068, 23.134], [10.201, 0.481, 19.443], [6.405, 2.377, 19.893], [3.649, 0.65, 17.588], [1.434, 5.821, 22.027], [5.061, 0.456, 16.141], [3.923, 2.586, 19.197], [6.684, 5.815, 22.032], [7.798, 7.567, 21.745], [5.27, 4.066, 21.55], [10.521, 0.567, 21.547], [1.132, 9.348, 19.906], [10.566, 5.82, 23.5], [10.52, 7.646, 15.957], [6.226, 0.625, 17.996], [4.143, 5.928, 19.259], [2.548, 7.571, 21.739], [2.549, 0.57, 21.741], [9.094, 8.83, 16.543], [6.683, 2.313, 22.033], [7.729, 2.265, 18.362], [1.431, 9.32, 22.028], [9.137, 2.291, 19.781], [4.939, 0.571, 19.492], [10.562, 9.32, 23.502], [1.434, 2.319, 22.03], [2.872, 2.32, 23.559], [0.994, 0.681, 17.881], [4.612, 3.948, 15.5], [3.182, 6.756, 13.337], [2.158, 2.941, 16.159], [5.308, 9.316, 23.5], [9.271, 4.064, 23.13], [5.314, 2.316, 23.507], [5.316, 5.82, 23.506], [8.119, 9.316, 23.566], [2.548, 4.069, 21.743], [4.003, 8.118, 17.368], [10.281, 4.149, 19.531], [10.52, 4.065, 21.544], [5.016, 7.742, 19.149], [9.952, 4.503, 14.039], [4.707, 2.203, 12.396], [6.843, 1.711, 11.812], [6.292, 4.14, 17.519], [0.131, 4.328, 16.228], [4.049, 0.182, 12.879], [1.452, 9.174, 15.536], [9.188, 5.986, 19.318], [6.332, 2.019, 15.958], [3.317, 7.775, 15.391], [2.291, 9.385, 18.025], [9.165, 9.112, 19.309], [1.342, 5.54, 13.492], [4.397, 9.535, 14.687], [9.3, 6.088, 16.567], [0.479, 0.679, 12.646], [10.475, 0.404, 14.707], [1.075, 3.97, 18.079], [6.591, 8.86, 14.146], [8.889, 3.876, 17.855]]}, "run_times": ["melt and quench of 2 cells with the learned potential PET-MAD, 64 runs (164 atoms): 2,050 to 5,884 s each on 4 vCPUs (AMD EPYC, Intel Xeon).", "r²SCAN relaxation in VASP, 128 runs (164 atoms): 921 to 14,231 s each on 16 vCPUs (AMD EPYC, Intel Xeon).", "HSE06 single point in VASP, 4 runs (164 atoms): 1,206 to 1,840 s each on 16 vCPUs (AMD EPYC)."]}